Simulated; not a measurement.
{"formula": "La4N2S", "space_group": "C2/m", "property": "optical response and colour of a metal", "method": {"name": "r²SCAN", "program": "dft", "known_error": "In our tests on 21 metals, its reflectance near 633 nm missed the measured one by 4 percentage points in the median, but by 19 to 28 in copper, TiN and AuAl₂, and in an earlier test by 38 in VN."}, "notes": ["The spectrum is that of independent particles, without local fields or spin–orbit coupling. The free electrons' damping isn't calculated, but taken as 0.1 eV. The transitions between bands are smeared by 0.1 eV, and their lifetimes, which would smooth peaks and dips, are left out.", "A reflectance is a flat surface's at normal incidence, and the colour is that of its mirror reflection in daylight. They and ε are means over polarisations. The film is free-standing and has that mean ε, and the sunlight is AM1.5G. The sphere is far smaller than the wavelength, and a value for a range is a mean over photon energy. The dip is the lowest clear local minimum from 390 to 750 nm, and its place is only rough.", "r²SCAN misplaces the f levels of La, so the transitions from or to them are unreliable.", "The lowest plasmon is taken as the first energy at which ε₁ rises through zero with an ε₂ under 2, or under 5 if that zero is sharp. The strongest peak of energy loss can lie far higher. Over 8 eV ε₁ often grazes zero, so the plasmon can be many eV wide, and another zero could have counted. Its energy hasn't been tested against measurement."], "values": {"unscreened_plasma_energy_of_free_electrons_eV": 1.59, "least_unscreened_plasma_energy_over_polarisations_eV": 1.35, "polarisation_of_plasmon_and_onset": "in the direction in which the crystal conducts best", "lowest_plasmon_eV": 11.67, "interband_onset_eV": null, "reflectance_percent": {"450 nm": 20, "550 nm": 22, "633 nm": 33, "650 nm": 35}, "permittivity_at_633_nm": {"ε1": 0.14, "ε2": 5.5}, "dip_in_reflectance": {"wavelength_nm": 490, "reflectance_percent": 16}, "interband_ε2": {"0.5 eV": 34, "0.75 eV": 22, "1 eV": 20, "1.25 eV": 16, "1.5 eV": 9.9, "2 eV": 5.2, "3 eV": 4.8, "5 eV": 7.8}, "colour_CIELAB": {"L*": 55, "a*": 12, "b*": 6, "C*": 14}, "sunlight_absorbed_by_an_opaque_piece_percent": 60, "daylight_through_a_10_nm_film_percent": 65, "width_of_hyperbolic_range_eV": 0.0, "absorption_of_a_small_sphere_in_water_um2_per_um3": {"400 to 700 nm": 18, "700 to 1350 nm": 12}, "mean_interband_ε2_from_800_to_2500_nm": 19}, "structure": {"cell": {"a": 15.113, "b": 3.722, "c": 6.572, "beta": 114.14}, "sites": [["La", "4i", 0.1499, 0, 0.819], ["La", "4i", 0.3555, 0, 0.6869], ["N", "4i", 0.2524, 0, 0.2672], ["S", "2a", 0, 0, 0]], "relaxed_in": "r²SCAN", "starting_structure": "a calculated one from the Alexandria database"}, "ground_state": {"method": "r²SCAN", "program": "dft", "energy_above_hull_meV_per_atom": 72, "magnetic_order": "none"}, "notes_on_the_results": {"notes": ["The free electrons' plasma energy is 1.59 eV (1.8 along b, 1.6 at 10° from c and 1.4 nearly perpendicular to the bc plane). The plasmon is given for light polarised in the direction in which the crystal conducts best. That polarisation's ε₁ first rises through zero at 2.05 eV, but with an ε₂ of 4.5 that is too damped to count as a plasmon. With such a loss a zero counts only if its width is under a fifth of its energy, and this one's width is 1.32 eV. The lowest zero that is sharp, or has little loss, is the plasmon at 11.67 eV.", "Up to 8 eV, the mean ε₂ of the transitions between bands has a local peak of 8.2 at 5.2 eV. For light polarised in the direction in which the crystal conducts best, the ε₂ of the transitions between bands is already over 1 at 0.3 eV, the lowest energy that is looked at, so no onset is given. A clear window, in which it stays under 1 just above the plasmon, is looked for only where the plasmon lies under 5 eV.", "At 633 nm, by axis, ε is −0.94 + 5.7i at 47° from a, −0.51 + 5.4i along b and 1.9 + 5.5i at 23° from c. Depending on the polarisation, the reflectance runs from 27 to 37%, a contrast of 10 points.", "Between 0.5 and 5 eV, a small sphere of it in water absorbs with its most prominent peak at 1.98 eV, where its cross-section for each volume is 27 μm² per μm³ and ε is −0.55 + 5.4i for the polarisation that absorbs most. By 5 eV that cross-section has risen further, to 43. The sphere's plasmon needs ε₁ near −3.5 and a small ε₂.", "From 0.3 eV, the lowest energy that is looked at, to 1.35 eV, ε₁ is negative for one polarisation and positive for another, and that is the widest of several such stretches. But to count as hyperbolic it has to be larger in size than ε₂ in both, and no such range is 0.05 eV wide. Within that stretch it comes nearest at 0.71 eV, where ε is −13 + 20i along b and 12 + 19i at 5° from a."]}, "run_times": {"this_property": ["r²SCAN single point with independent-particle optics (7 atoms, 384 k-points, 127 bands, k·p interpolation between the k-points): 2.6 min on 4 vCPUs (AMD EPYC)."]}}